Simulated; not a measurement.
{"formula": "BaZn2As2", "space_group": "Pnma", "property": "relaxed structure and ground state", "method": {"name": "r²SCAN+D4", "program": "dft", "in_general": "The crystal is relaxed with density functional theory in a plane-wave PAW code, using r²SCAN+D4, with spin. That is r²SCAN, a meta-GGA functional, with the D4 correction for dispersion forces. DFT starts from a learned potential's guess (PET-MAD or PET-OMat) where that lies near the starting structure, and from the starting structure too where the guess goes far. A few collinear magnetic orders are tried wherever a moment survives, and the relaxation keeps the starting symmetry unless such an order lowers it. All this is at 0 K, for perfectly ordered crystals, without zero-point energy, spin–orbit coupling or a Hubbard U. D4 adds an attraction between pairs of atoms, whose strength goes by their elements, their numbers of neighbours and their estimated charges, and a term for triples. For many elements the pairs' strength can change abruptly with the number of neighbours, which put steps of up to 40 meV per atom in the energies of their measured crystals as we scaled the cells. Such steps turned up with Be, Na, Mg, K, Ca, Cr, Mn, Fe, Co, Ni, Rb, Sr, Tc, Ru, Pd, In, Sn, Cs, Ba, Eu, Re, Os, Tl and Pb, though seldom with some of them. Smaller ones, of up to about 7 meV per atom, also turned up with some of the other elements, most often Mo and W."}, "notes": ["The dispersion term of r²SCAN+D4 can change abruptly with an atom's number of neighbours. As we scaled measured crystals' cells, this put steps of up to 10 meV per atom in the energies of some with Ba. We didn't check this crystal or its elements' references for such a step. One could make its cell and energy wrong."], "structure": {"cell": {"a": 9.98, "b": 4.231, "c": 10.839}, "sites": [["Ba", "4c", 0.2467, 0.25, 0.3259], ["Zn", "4c", 0.0484, 0.25, 0.6172], ["Zn", "4c", 0.0985, 0.25, 0.0501], ["As", "4c", 0.3502, 0.25, 0.0397], ["As", "4c", 0.4785, 0.25, 0.6599]], "relaxed_in": "r²SCAN+D4", "starting_structure": "a measured one from the Crystallography Open Database", "before_relaxation": {"space_group": "Pnma", "cell": {"a": 10.01, "b": 4.246, "c": 10.91}, "sites": [["Ba", "4c", 0.2465, 0.25, 0.3248], ["Zn", "4c", 0.0498, 0.25, 0.6154], ["Zn", "4c", 0.0964, 0.25, 0.05], ["As", "4c", 0.348, 0.25, 0.0386], ["As", "4c", 0.4792, 0.25, 0.6618]]}}, "values": {"volume_Å3_per_atom": 22.88, "density_g_per_cm3": 6.07, "formation_energy_eV_per_atom": -0.836, "band_gap_eV": 0.52, "least_direct_gap_eV": 0.52, "magnetic_order": "none"}, "measured": ["Measured at an unlisted temperature: a = 10.010 Å, b = 4.246 Å and c = 10.910 Å (Zeitschrift für Naturforschung B 33, 151, 1978; COD 7221354). The relaxed volume is 1.3% smaller. In the measured cell, the relaxed fractional coordinates put every atom within 0.03 Å of its measured place."], "notes_on_the_results": {"notes": ["Relaxed BaZn₂As₂: space group Pnma, 20 atoms in the primitive cell, 22.88 Å³ per atom, 6.07 g/cm³", "Neighbours: Ba has 7 As at 3.27 to 3.57 Å and 9 Zn at 3.33 to 3.76 Å [2 more As at 4.22 to 4.30 Å]. Zn1 has 4 As (2 at 2.49, 1 at 2.51 and 1 at 2.61 Å) [ZnAs₄, with angles of 95, 115 and 116°]. Zn2 has 4 As (1 at 2.51, 2 at 2.55 and 1 at 2.57 Å) and 2 Zn at 3.09 Å [ZnAs₄ tetrahedron, angles 106 to 115°]. As1 has 4 Zn (2 at 2.49, 1 at 2.51 and 1 at 2.61 Å) and 3 Ba (1 at 3.27 and 2 at 3.28 Å). As2 has 4 Zn (1 at 2.51, 2 at 2.55 and 1 at 2.57 Å) and 4 Ba (2 at 3.47 and 2 at 3.57 Å).", "Formation energy: −0.836 eV per atom, from bcc Ba (space group Im-3m), hcp Zn (space group P6_3/mmc) and grey As (space group R-3m).", "Magnetism: no moments survive from a start with parallel spins.", "Band gap (r²SCAN+D4): 0.52 eV, direct, at Γ."]}, "run_times": {"this_calculation": ["r²SCAN+D4 single point, 3 runs (20 atoms): from 31 s (24 k-points, spin-polarised) to 45 s (96 k-points) on 4 vCPUs (AMD EPYC), summing to 1.9 min.", "r²SCAN+D4 relaxation (20 atoms, 40 k-points, 5 steps): 12 s on 16 vCPUs (AMD EPYC).", "r²SCAN+D4 single point with band energies (20 atoms, 60 k-points, bands at 84 k-points): 22 s on 16 vCPUs (Intel Xeon).", "r²SCAN+D4 single point with band energies (20 atoms, 60 k-points, bands at 4 k-points): 23 s on 4 vCPUs (AMD EPYC).", "Together these used 18 vCPU-minutes."]}}